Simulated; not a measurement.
{"formula": "K3OsH7", "space_group": "Fmm2", "property": "Mössbauer parameters", "of": {"nucleus": "189Os"}, "method": {"name": "r²SCAN", "program": "dft", "known_error": "These runs use's own PAW data, which differ from the ground state's."}, "notes": ["The parameters are for atoms at rest. Velocities are for the γ ray of 36.2 keV. The coupling is eQVzz, for the ground level's tabulated quadrupole moment Q of +860 mb (Stone, IAEA, INDC(NDS)-0833, 2021).", "The isomer shift is against a source of ¹⁸⁹Ir, from the density at the nucleus by a straight line that is fitted to the measured shifts of 5 sites. So few sites, none of them in an alloy, make the known error itself unsure, and three of them are complex ions, which we calculated in salts of our own choice. We haven't compared this nucleus's calculated couplings with measured ones.", "Spin–orbit coupling is left out, which can move the gradients at and beside Os. In our tests it moved some heavy elements' by next to nothing, and Bi's in Bi₂Se₃ by over half.", "The remaining notes are on the crystal's structure and ground state.", "The gap in r²SCAN is typically 20 to 30% too narrow, by our tests.", "With spin–orbit coupling a gap in r²SCAN is usually too narrow, so it needn't be nearer the real one than the gap without."], "structure": {"cell": {"a": 8.327, "b": 8.837, "c": 8.149}, "sites": [["K", "4a", 0, 0, 0], ["K", "8b", 0.25, 0.25, 0.2358], ["Os", "4a", 0, 0, 0.4804], ["H", "4a", 0, 0, 0.6873], ["H", "8c", 0, 0.1955, 0.4808], ["H", "8d", 0.1141, 0, 0.3138], ["H", "8d", 0.193, 0, 0.5388]], "relaxed_in": "r²SCAN", "starting_structure": "a calculated one from the Alexandria database"}, "values": {"sites": {"Os": {"isomer_shift_mm_per_s": 0.09, "quadrupole_coupling_mm_per_s": -9.99, "Vzz_1e21_V_per_m2": -14.0, "asymmetry": 0.11, "Vzz_axis": "along b (towards a neighbouring H)"}}}, "ground_state": {"method": "r²SCAN", "program": "dft", "energy_above_hull_meV_per_atom": 8, "magnetic_order": "none"}, "notes_on_the_results": {"notes": ["By Löwdin's projections in the DFT code, Os's d orbitals hold 7.27 electrons, and dxy + dx²−y² − (dxz + dyz)/2 − dz² is −0.59, with z along the axis of Vzz. These counts move charge from anions to cations, so they compare only between sites with like neighbours, and to about 0.03 electron. A positive imbalance makes Vzz more positive, but uneven p orbitals, which aren't counted, often outweigh it.", "The remaining notes are on the crystal's structure and ground state.", "The crystal lies 8 meV per atom above another structure of this formula, one built by analogy with a form of Na₃OsH₇, in space group P4_2/mnm."]}, "run_times": {"this_property": ["r²SCAN single point with electric field gradients (11 atoms, 245 k-points): 23 s on 4 vCPUs (Intel Xeon).", "r²SCAN single point (11 atoms, 245 k-points): 18 s on 4 vCPUs (Intel Xeon).", "Together these used 2.7 vCPU-minutes."]}}